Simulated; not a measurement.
{"formula": "Li2Pd3B", "space_group": "P4_332", "property": "relaxed structure and ground state", "method": {"name": "LAK", "program": "VASP 6.6.1", "in_general": "The crystal is relaxed with density functional theory in VASP, a plane-wave PAW code, using LAK, a meta-GGA functional, with spin. DFT starts from a learned potential's guess (PET-MAD or PET-OMat) where that lies near the starting structure, and from the starting structure too where the guess goes far. A few collinear magnetic orders are tried wherever a moment survives, and the relaxation keeps the starting symmetry unless such an order lowers it. All this is at 0 K, for perfectly ordered crystals, without zero-point energy, spin–orbit coupling, a Hubbard U or long-range dispersion forces. VASP gives the energies, forces and stresses, and our own optimiser moves the atoms and the cell, with the stress corrected for the finite cutoff."}, "structure": {"cell": {"a": 6.898}, "sites": [["Li", "8c", 0.4465, 0.4465, 0.4465], ["Pd", "12d", 0.125, 0.6946, 0.5554], ["B", "4a", 0.125, 0.125, 0.125]], "relaxed_in": "LAK", "starting_structure": "a measured one from the Crystallography Open Database", "before_relaxation": {"space_group": "P4_332", "cell": {"a": 6.753}, "sites": [["Li", "8c", 0.4428, 0.4428, 0.4428], ["Pd", "12d", 0.125, 0.6958, 0.5542], ["B", "4a", 0.125, 0.125, 0.125]]}}, "values": {"volume_Å3_per_atom": 13.67, "density_g_per_cm3": 6.96, "formation_energy_eV_per_atom": -0.356, "band_gap_eV": 0.0, "magnetic_order": "none"}, "measured": ["Measured at an unlisted temperature: a = 6.753 Å (Eibenstein and Jung, Journal of Solid State Chemistry, 1997; COD 1511224). The relaxed volume is 6.6% larger. In the measured cell, the relaxed fractional coordinates put every atom within 0.05 Å of its measured place."], "notes_on_the_results": {"notes": ["Relaxed Li₂Pd₃B: space group P4_332, 24 atoms in the primitive cell, 13.67 Å³ per atom, 6.96 g/cm³", "Neighbours: Li has 3 Li at 2.63 Å and 9 Pd (3 at 2.77, 3 at 2.90 and 3 at 2.91 Å). Pd has 2 B at 2.18 Å (151° apart), 6 Li (2 at 2.77, 2 at 2.90 and 2 at 2.91 Å) and 6 Pd (4 at 2.84 and 2 at 3.05 Å). B has 6 Pd at 2.18 Å.", "Formation energy: −0.356 eV per atom, from bcc Li (space group Im-3m), fcc Pd (space group Fm-3m, ferromagnetic in LAK, unlike the real metal) and α-rhombohedral B (space group R-3m).", "Magnetism: no moments. No lower state came from starting with parallel spins.", "Band gap (LAK): none, so it is a metal. The density of states at the Fermi level, averaged over about 0.1 eV, is 0.35 per eV per atom."]}, "run_times": {"this_calculation": ["VASP, LAK single point, 4 runs (24 atoms): from 4.7 min (5×5×5 k-mesh, light settings) to 13 min (5×5×5 k-mesh, spin-polarised, light settings) on 4 vCPUs (Intel Xeon), summing to 33 min.", "The learned potential PET-OMat, finite-difference Hessian to precondition DFT's relaxation (24 atoms): 9 s on 4 vCPUs (AMD EPYC).", "VASP, LAK relaxation (24 atoms, 5×5×5 k-mesh, 7 steps): 26 min on 16 vCPUs (Intel Xeon).", "VASP, LAK single point with band energies (24 atoms, 128 k-points, bands at 36 k-points): 8.8 min on 16 vCPUs (Intel Xeon).", "Together these used 11 vCPU-hours."]}}